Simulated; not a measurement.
{"formula": "BiSbO4", "space_group": "C2/c", "property": "point defect", "of": {"defect": "interstitial Bi"}, "method": {"name": "r²SCAN supercell at one k-point, searched from several starting structures in PBEsol, relaxed in VASP, given its energies by single points in our DFT code, corrected for its size, and set against HSE06's band edges", "program": "VASP 6.6.1 for the supercells' structures, with our DFT code for their energies, our DFT code for the band edges and the permittivity, and pydefect 0.10.1 for the correction", "known_error": "This sort of defect wasn't checked systematically, but donors' levels deeper than 0.1 eV were 0.4 eV from measured ones on average, and anion vacancies' 0.6 eV; formation energies were 0.5 eV off for Schottky and Frenkel pairs, nearly all in halides, and a like calculation of neutral oxygen vacancies was 0.8 eV off. All those tests but the oxygen vacancies' had VASP's energies for the supercells, and not our DFT code's. The cells weren't relaxed again in our DFT code, which would usually change the energies only slightly. A capture's relaxation and emission peak are more sensitive to that."}, "notes": ["Charges from +5 to +1 were calculated, in a supercell of 60 atoms whose images lie 9.5 Å apart. There, at one mean-value k-point, away from Γ, VASP relaxed 19 defect structures with PBEsol, and then, with r²SCAN, the best at each charge that the defect held. A relaxation stops, often at its first step in the second functional, once it is predicted to gain under 4 meV more in the first or 8 meV in the second, and that gain is counted. One that runs out of steps may have up to 50 meV left. The size correction (after Kumagai and Oba) uses a static permittivity of 15 to 25 by axis.", "The remaining notes are on the crystal's structure and ground state.", "With spin–orbit coupling a gap in r²SCAN is usually too narrow, so it needn't be nearer the real one than the gap without."], "caution": "Some of these results are doubtful; see the notes after them.", "values": {"host_band_gap_eV": 4.29, "stable_charges": [5, 3, 2, 1, 0], "further_charges_may_be_stable": true, "transition_levels": [{"charges": "+5/+3", "above_valence_band_eV": 0.51, "below_conduction_band_eV": 3.79}, {"charges": "+3/+2", "above_valence_band_eV": 3.29, "below_conduction_band_eV": 1.0}, {"charges": "+2/+1", "above_valence_band_eV": 3.31, "below_conduction_band_eV": 0.98}, {"charges": "+1/0", "above_valence_band_eV": null, "below_conduction_band_eV": null}], "formation_energy_with_fermi_level_at_valence_band_top_eV": {"+5": -4.84, "+4": -3.94, "+3": -3.83, "+2": -0.54, "+1": 2.77, "0": null}, "formation_energy_with_fermi_level_in_mid_gap_eV": 2.61, "growth_for_these_energies": {"favours_the_defect": "most", "chemical_potentials_from_elements_at_0_K_eV": {"Bi": 0.0}, "in_equilibrium_with": ["elemental Bi"]}, "opposite_growth": {"chemical_potentials_from_elements_at_0_K_eV": {"Bi": -2.36}, "in_equilibrium_with": ["O₂ gas at 1000 K and 1 bar", "solid BiSb₃O₈ from our own calculations"], "adds_to_formation_energy_eV": 2.36}, "unpaired_electrons": {"+5": 0, "+3": 0, "+2": 1, "+1": 0}, "capture_of_a_carrier": {"charge_before": 2, "captures": "hole", "zero_phonon_line_eV": 3.29, "relaxation_energy_eV": 0.77, "mean_phonon_energy_meV": 38, "huang_rhys_factor": 20.1, "classical_barrier_to_nonradiative_capture_eV": 2.06, "emission_peak_if_radiative_eV": 2.52, "emission_width_at_300_K_eV": 0.51}}, "structure": {"cell": {"a": 12.056, "b": 4.917, "c": 5.507, "beta": 104.96}, "sites": [["Bi", "4e", 0, 0.2379, 0.25], ["Sb", "4c", 0.25, 0.25, 0], ["O", "8f", 0.0963, 0.0921, 0.9614], ["O", "8f", 0.1879, 0.4599, 0.6828]], "relaxed_in": "r²SCAN", "starting_structure": "a measured one from the Crystallography Open Database"}, "ground_state": {"method": "r²SCAN", "program": "our DFT code", "energy_above_hull_meV_per_atom": 0, "magnetic_order": "none"}, "notes_on_the_results": {"notes": ["Aligned by the mean electrostatic potential, HSE06's valence-band top lies 0.77 eV below r²SCAN's, and its conduction-band bottom 0.23 eV above r²SCAN's, whose gap is 3.29 eV with the supercell's settings. These values leave out spin–orbit coupling, which narrows the ground state's gap by 0.19 eV. Unless it is said below, a deep level stays put while those edges move, so its depth changes by that edge's shift.", "The formation energies and levels are from single points in our DFT code with r²SCAN, at the same k-point, on the structures that VASP relaxed: the perfect cell's and the defect's at charges of +5, +4, +3, +2 and +1. The elements' energies are our DFT code's too, as the chemical potentials are. The structures, the spins, the orbitals that decide which states count, the band masses and the relaxation that follows a capture are VASP's. So are r²SCAN's own gap and band edges above, and the energy by which the perfect crystal traps a carrier, which therefore compares only roughly with the energies here.", "The level (+5/+3) takes more than one electron at once (negative U), and there the charge +4 lies 0.40 eV higher. The level (+1/0) isn't settled: at a charge of 0, its electron might trap itself in so polar a crystal, and no distortion that would trap it was calculated. It isn't known whether the defect can turn negative.", "At a charge of +3, it has 4 O at 2.08 to 2.28 Å, and one Bi atom has moved 1.5 Å away from it. At a charge of +2, with one unpaired electron and 56% of the atoms' spin on two Bi, it has 4 O at 2.14 to 2.46 Å, and one Bi atom has moved 1.4 Å away from it. At a charge of +1, it has 4 O at 2.20 to 2.64 Å, and one Bi atom has moved 1.4 Å away from it. At a charge of +5, it has 5 O at 2.06 to 2.23 Å, and one Bi atom has moved 1.4 Å away from it.", "At a charge of +2 the defect can capture a hole from the valence-band top, which frees 3.29 eV. The atoms then move, by 5.1 amu^½ Å in mass-weighted distance, and give 0.77 eV to phonons, so the emission peaks at 2.52 eV. Of that relaxation, 0.24 eV is the correction for the cell's size, mostly for the ions' polarisation beyond it. The motion and its forces are only those within the cell. By the forces that set off that motion, the phonons' mean energy is 38 meV, and so the Huang–Rhys factor is 20. That makes the band 0.40 eV wide at half its height in the cold, and 0.51 eV at 300 K. The two states' parabolas cross 2.1 eV up, which is the classical barrier to capture without light. Any error in HSE06's gap passes into these energies. Stiff modes rule the phonons' mean energy, so the Huang–Rhys factor is a lower bound. The hole is taken from its band's edge, though by this method it first traps itself in this crystal, by 0.43 eV, which would lower the zero-phonon line by as much. In our tests in GaN, this method's emission peaks were 0.15 to 0.9 eV too low.", "At a charge of +1 at least one starting structure didn't settle, or rearranged the whole cell, and is left out. At a charge of +5 the correction for the cell's size is 4.1 eV. It takes the charge as a point, and hasn't been tested here at so high a charge, so what rests on that state is less sure than usual.", "These further numbers aren't settled. With a calculated band mass of 0.76 free-electron masses, a hydrogen-like model would bind the electron at a charge of 0 by roughly 0.028 eV.", "These numbers aren't settled, and are only for information. With the Fermi level at the valence-band top, the formation energy came out at 7.03 eV or less at a charge of 0. A bound isn't a run's energy, but that of the next charge with a weakly bound carrier added.", "O₂ is taken as no richer than at 1000 K and 1 bar, and all else is at 0 K. With the Fermi level less than 1.28 eV above the valence-band top its energy is below zero, so it would form until it had pushed the Fermi level back.", "The size correction reaches 4.1 eV, so the energy at a charge of +5, +4 and +3 is less sure. The level (+5/+3) lies inside r²SCAN's own valence band, and would leave the gap if it moved with that edge to HSE06's. By this method, the last hole at a charge of +5 is bound hardly more deeply, if at all, than one that traps itself in the perfect crystal, which gains 0.43 eV with its self-interaction avoided. So it may belong or pass to the host, and that charge may not be stable. The charge +2 is stable by only 0.01 eV, which is within this method's error, so it may not be stable at all. Each charge's spin was chosen at a k-point that splits degenerate levels, and in PBEsol unless another came close there, so a higher one may be the true one. Only its likeliest places were calculated, so a lower one may have been missed. Only the nearest neighbours are listed, so longer bonds may be left out. In such a compound of Bi, HSE06's gap may be too wide as well as too narrow, and the levels' depths err with it. The edges' error also passes into the formation energies of charged states, and of those with a shallow or localised carrier.", "The remaining notes are on the crystal's structure and ground state.", "Without spin–orbit coupling, a wide gap in r²SCAN of an oxide of Bi is typically within about 10% of the measured edge of absorption."]}, "run_times": {"this_property": ["Our DFT code, r²SCAN single point, 7 runs: from 7 s (12 atoms, 60 k-points) to 68 s (61 atoms, 1 k-point, charged cell) on 4 vCPUs, summing to 4.2 min.", "Our DFT code, HSE06 single point with band energies (12 atoms, 48 k-points, bands at 1 k-point): 37 s on 16 vCPUs (AMD EPYC).", "Our DFT code, r²SCAN single point with band energies (12 atoms, 120 k-points, bands at 4 k-points): 11 s on 4 vCPUs (AMD EPYC).", "Our DFT code, r²SCAN DFPT Γ-point phonons, permittivity and Born charges with their ground state (12 atoms, 60 k-points, further k-points of its own for the field's response): 15 s on 16 vCPUs (AMD EPYC).", "pydefect, finite-size charge corrections, 26 runs: 2 to 3 s each on 4 vCPUs (AMD EPYC), summing to 58 s.", "Its runs, timed or not, include those on the perfect crystal, and any on an element, but not those behind its hull of competing phases."]}}